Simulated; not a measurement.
{"formula": "Sr6Au2NS", "space_group": "P2_1/c", "property": "relaxed structure and formation energy", "method": {"name": "r²SCAN+rVV10", "program": "dft"}, "notes": ["A learned potential took the relaxation's first steps, and DFT finished it. No distortion of lower symmetry was looked for, except any that an order of spins or orbitals brings, so the crystal may be unstable against one.", "The values with spin–orbit coupling rest on a further run, with no atom moved. All the others leave it out.", "The hull is built from a list of measured and predicted phases of these elements, in the same method. Most of those were relaxed by a learned potential and then loosely by DFT, which in a few left the potential's cell as it was.", "In our tests the cohesive energies of 22 transition metals missed by 0.4 eV per atom on average, and a compound carries its elements' errors in proportion.", "The states at the Fermi level are averaged over about 0.1 eV.", "A label such as Sr1 counts that element's sites, in the structure's order.", "Our list of phases has no other structure of this formula, so none was compared."], "structure": {"cell": {"a": 7.248, "b": 7.848, "c": 12.705, "beta": 123.99}, "sites": [["Sr", "4e", 0.1288, 0.0283, 0.2343], ["Sr", "4e", 0.2258, 0.7109, 0.0545], ["Sr", "4e", 0.3467, 0.1783, 0.0514], ["Au", "4e", 0.2871, 0.0854, 0.7505], ["N", "2a", 0, 0, 0], ["S", "2d", 0.5, 0, 0.5]], "relaxed_in": "r²SCAN+rVV10", "before_relaxation": {"source": "a calculated one from the Alexandria database", "space_group": "P2_1/c", "cell": {"a": 7.331, "b": 7.95, "c": 12.879, "beta": 124.07}, "sites": [["Sr", "4e", 0.1289, 0.0277, 0.2341], ["Sr", "4e", 0.226, 0.7107, 0.0538], ["Sr", "4e", 0.3467, 0.1783, 0.0513], ["Au", "4e", 0.2859, 0.0862, 0.75], ["N", "2a", 0, 0, 0], ["S", "2d", 0.5, 0, 0.5]]}}, "values": {"formation_energy_eV_per_atom": -0.95, "energy_above_hull_meV_per_atom": 95, "cohesive_energy_eV_per_atom": 3.67, "band_gap_eV": 0.0, "states_at_fermi_level_per_eV_per_atom": 0.63, "unenhanced_sommerfeld_coefficient_mJ_per_K2_per_mol_of_atoms": 1.48, "density_g_per_cm3": 5.35, "volume_Å3_per_atom": 29.96, "magnetic_order": "none", "formation_energy_with_spin_orbit_eV_per_atom": -0.954, "band_gap_with_spin_orbit_eV": 0.0, "states_at_fermi_level_with_spin_orbit_per_eV_per_atom": 0.66, "dimensions_of_bonding": 3, "is_polar": false, "nearest_neighbours_Å": {"Sr–N": 2.58, "Sr–S": 2.92, "Sr–Au": 3.19}, "neighbours": {"Sr1": "1 N at 2.58 Å, 1 S at 2.92 Å and 2 Au at 3.21 and 3.25 Å", "Sr2": "1 N at 2.65 Å, 1 S at 2.95 Å, 3 Au (1 at 3.25, 1 at 3.37 and 1 at 3.70 Å) and 4 Sr (1 at 3.68, 2 at 3.70 and 1 at 3.78 Å)", "Sr3": "1 N at 2.62 Å, 1 S at 2.97 Å, 3 Au (1 at 3.19, 1 at 3.35 and 1 at 3.67 Å) and 4 Sr at 3.66 to 3.78 Å", "Au": "8 Sr at 3.19 to 3.70 Å", "N": "6 Sr (2 at 2.58, 2 at 2.62 and 2 at 2.65 Å) [NSr₆ octahedron]", "S": "6 Sr (2 at 2.92, 2 at 2.95 and 2 at 2.97 Å) [SSr₆ octahedron]"}, "lowest_mixture_of_other_formulas": [{"formula": "Sr3Au2", "space_group": "R-3", "share_of_atoms": 0.5, "formation_energy_eV_per_atom": -0.659, "structure_is_from": "the Materials Project"}, {"formula": "Sr2N", "space_group": "R-3m", "share_of_atoms": 0.3, "formation_energy_eV_per_atom": -0.724, "structure_is_from": "the Materials Project"}, {"formula": "SrS", "space_group": "Fm-3m", "share_of_atoms": 0.2, "formation_energy_eV_per_atom": -2.489, "structure_is_from": "the Materials Project"}], "energy_above_that_mixture_meV_per_atom": 95}, "notes_on_the_results": {"notes": ["The formation energy is relative to fcc Sr (ferromagnetic in r²SCAN+rVV10, unlike the real metal; the moments lower that metal by about 8 meV per Sr atom), fcc Au, N₂ molecules and orthorhombic S₈.", "The relaxation ended with a net 0.39 μB in its cell of 20 atoms, which counts as only a trace, so the final run had no spin."], "on_the_method": {"known_error": "On compounds with a large volume per atom in our tests, it missed measured formation enthalpies by 0.06 eV per atom and volumes by 1.7% on average. Its competing phases and elements may have used any of our builds. Put on one zero, their energies agreed within 0.13 meV per atom in nine of ten, but about one magnetic run in fifty ended in another state."}}, "run_times": {"relaxation_and_ground_state": ["The learned potential PET-MAD, first guess at the structure, which DFT may not use (20 atoms): 18 s on 4 vCPUs (AMD EPYC).", "r²SCAN+rVV10 single point, 4 runs (20 atoms): from 16 s (60 k-points, light settings) to 39 s (24 k-points, spin-polarised) on 16 vCPUs (Intel Xeon), summing to 1.9 min.", "r²SCAN+rVV10 relaxation (20 atoms, 72 k-points, spin-polarised, 4 steps): 1.7 min on 16 vCPUs (Intel Xeon).", "r²SCAN+rVV10 single point with band energies (20 atoms, 72 k-points, bands at 144 k-points): 39 s on 16 vCPUs (Intel Xeon).", "r²SCAN+rVV10 single point with density of states (20 atoms, 36 k-points, 288-point k-mesh for the density of states): 27 s on 16 vCPUs (Intel Xeon).", "r²SCAN+rVV10+SOC single point with density of states (20 atoms, 36 k-points, 288-point k-mesh for the density of states): 1.9 min on 16 vCPUs (Intel Xeon).", "Together these used 1.8 vCPU-hours."]}}